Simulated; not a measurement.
{"material": "amorphous P₀.₈La₀.₂O₂.₃ on GaN", "family": "amorphous insulators on GaN and silicon carbide", "design": {"channel": "GaN", "host": "P", "guest": "La", "share": 0.2, "nitrogen": 0}, "what": "one periodic stack of amorphous P₀.₈La₀.₂O₂.₃ and GaN(0001), with two interfaces", "formula": "Ga120La7H18N120O87P27", "method": "Quenched from the melt with the learned potential PET-MAD, and partly relaxed in r²SCAN with the channel's inner planes held. The barriers use this stack's line-up, HSE06 edges for the channel, and dielectric-dependent PBE0 edges for the vibrating glass. The channel is two mirrored halves, whose backs are capped with hydrogen and face each other across a gap.", "check_against_measurements": {"summary": "Barriers for holes were compared with 18 photoemission values from three groups, mostly of simple oxides on GaN. A change of insulator within one group's values was 0.63 eV off, against 1.03 eV for predicting no change, but among the metal oxides alone it was hardly better than predicting no change. Barriers for electrons failed the same check (1.6 eV off, no better than no change), and oxynitrides, the interface's own dipole and the other properties are unchecked.", "properties": {"barrier for holes": {"bar": "missed, with an error in a change of 0.63 eV, where 0.5 was allowed and predicting no change gives 1.03", "least_change_taken_as_resolved": "0.65 eV"}}, "failed": {"barrier for electrons": "an error in a change of 1.63 eV, against a bar of 0.50 and 1.60 for predicting no change"}}, "known_limit": "Against 12 measured cases on GaN and SiC, ten of this method's conduction edges were within about 0.8 eV, as often high as low. MgO's was about 3 eV too low, and that of an oxide of Al and Ti 1.5 eV too high. So a change in the barrier for electrons between insulators was no better than predicting none.", "caveats": ["By our own rule, a cell is partly crystallised if its cations' strongest Bragg peak is over half a perfect crystal's. Glassy ones have 0.15 to 0.4 of it, and some lie between.", "The hybrid's gaps of these glasses can miss those of real films by about 2 eV either way. Silica's is 9.9 eV against a measured 8.9 (Afanas'ev and Stesmans, 2000), and MgO's barriers on GaN are 2.3 eV for holes and 0.1 for electrons, against a measured 1.2 and 2.8 (Supardan and colleagues, 2019)."], "quench_ps": 13.8, "partly_crystallised": false, "strongest_bragg_peak_of_the_cations": 0.223, "barriers_ev": {"electrons": 5.387, "holes": 0.492}, "r2scan_gap_at_one_k_point_ev": 0.927, "largest_force_left_ev_angstrom": 0.226, "structure_from_learned_potential": {"lattice_angstrom": [[9.567, 5.524, 0.0], [-9.567, 5.524, 0.0], [0.0, 0.0, 48.504]], "sites_fractional": [["Ga", 0.0014, 0.4942, 0.5793], ["Ga", 0.1643, 0.8317, 0.5781], ["Ga", 0.9976, 0.9947, 0.5783], ["Ga", 0.1701, 0.3335, 0.5765], ["Ga", 0.3316, 0.6685, 0.5783], ["Ga", 0.3362, 0.1642, 0.5761], ["Ga", 0.5006, 0.495, 0.5782], ["Ga", 0.6638, 0.8335, 0.5793], ["Ga", 0.504, 0.0002, 0.5778], ["Ga", 0.6684, 0.3325, 0.5759], ["Ga", 0.8376, 0.6669, 0.578], ["Ga", 0.8406, 0.1681, 0.5772], ["N", 0.1628, 0.6638, 0.5656], ["N", 0.3348, 0.9957, 0.5654], ["N", 0.1662, 0.163, 0.5658], ["N", 0.3376, 0.5032, 0.566], ["N", 0.4989, 0.8315, 0.5648], ["N", 0.5014, 0.3327, 0.563], ["N", 0.667, 0.6662, 0.5672], ["N", 0.8319, 0.9966, 0.5656], ["N", 0.6721, 0.1669, 0.565], ["N", 0.8374, 0.4995, 0.5657], ["N", 0.0002, 0.8327, 0.5636], ["N", 0.0042, 0.3337, 0.5634], ["Ga", 0.1656, 0.666, 0.5251], ["Ga", 0.3334, 0.9987, 0.5248], ["Ga", 0.166, 0.1657, 0.5248], ["Ga", 0.3343, 0.501, 0.5249], ["Ga", 0.4999, 0.833, 0.5248], ["Ga", 0.5003, 0.3337, 0.5237], ["Ga", 0.6669, 0.6669, 0.5255], ["Ga", 0.8331, 0.9993, 0.525], ["Ga", 0.6675, 0.1665, 0.5246], ["Ga", 0.8348, 0.5005, 0.525], ["Ga", 0.0002, 0.8334, 0.5243], ["Ga", 0.0002, 0.3338, 0.5241], ["N", 0.0, 0.5, 0.5117], ["N", 0.1667, 0.8333, 0.5117], ["N", 0.0, 0.0, 0.5117], ["N", 0.1667, 0.3333, 0.5117], ["N", 0.3333, 0.6667, 0.5117], ["N", 0.3333, 0.1667, 0.5117], ["N", 0.5, 0.5, 0.5117], ["N", 0.6667, 0.8333, 0.5117], ["N", 0.5, 0.0, 0.5117], ["N", 0.6667, 0.3333, 0.5117], ["N", 0.8333, 0.6667, 0.5117], ["N", 0.8333, 0.1667, 0.5117], ["Ga", 0.0, 0.5, 0.4714], ["Ga", 0.1667, 0.8333, 0.4714], ["Ga", 0.0, 0.0, 0.4714], ["Ga", 0.1667, 0.3333, 0.4714], ["Ga", 0.3333, 0.6667, 0.4714], ["Ga", 0.3333, 0.1667, 0.4714], ["Ga", 0.5, 0.5, 0.4714], ["Ga", 0.6667, 0.8333, 0.4714], ["Ga", 0.5, 0.0, 0.4714], ["Ga", 0.6667, 0.3333, 0.4714], ["Ga", 0.8333, 0.6667, 0.4714], ["Ga", 0.8333, 0.1667, 0.4714], ["N", 0.1667, 0.6667, 0.4582], ["N", 0.3333, 1.0, 0.4582], ["N", 0.1667, 0.1667, 0.4582], ["N", 0.3333, 0.5, 0.4582], ["N", 0.5, 0.8333, 0.4582], ["N", 0.5, 0.3333, 0.4582], ["N", 0.6667, 0.6667, 0.4582], ["N", 0.8333, 1.0, 0.4582], ["N", 0.6667, 0.1667, 0.4582], ["N", 0.8333, 0.5, 0.4582], ["N", 0.0, 0.8333, 0.4582], ["N", 1.0, 0.3333, 0.4582], ["Ga", 0.1667, 0.6667, 0.4178], ["Ga", 0.3333, 1.0, 0.4178], ["Ga", 0.1667, 0.1667, 0.4178], ["Ga", 0.3333, 0.5, 0.4178], ["Ga", 0.5, 0.8333, 0.4178], ["Ga", 0.5, 0.3333, 0.4178], ["Ga", 0.6667, 0.6667, 0.4178], ["Ga", 0.8333, 1.0, 0.4178], ["Ga", 0.6667, 0.1667, 0.4178], ["Ga", 0.8333, 0.5, 0.4178], ["Ga", 0.0, 0.8333, 0.4178], ["Ga", 1.0, 0.3333, 0.4178], ["N", 0.0, 0.5, 0.4046], ["N", 0.1667, 0.8333, 0.4046], ["N", 0.0, 0.0, 0.4046], ["N", 0.1667, 0.3333, 0.4046], ["N", 0.3333, 0.6667, 0.4046], ["N", 0.3333, 0.1667, 0.4046], ["N", 0.5, 0.5, 0.4046], ["N", 0.6667, 0.8333, 0.4046], ["N", 0.5, 0.0, 0.4046], ["N", 0.6667, 0.3333, 0.4046], ["N", 0.8333, 0.6667, 0.4046], ["N", 0.8333, 0.1667, 0.4046], ["Ga", 0.0, 0.5, 0.3643], ["Ga", 0.1667, 0.8333, 0.3643], ["Ga", 0.0, 0.0, 0.3643], ["Ga", 0.1667, 0.3333, 0.3643], ["Ga", 0.3333, 0.6667, 0.3643], ["Ga", 0.3333, 0.1667, 0.3643], ["Ga", 0.5, 0.5, 0.3643], ["Ga", 0.6667, 0.8333, 0.3643], ["Ga", 0.5, 0.0, 0.3643], ["Ga", 0.6667, 0.3333, 0.3643], ["Ga", 0.8333, 0.6667, 0.3643], ["Ga", 0.8333, 0.1667, 0.3643], ["N", 0.1667, 0.6667, 0.3511], ["N", 0.3333, 1.0, 0.3511], ["N", 0.1667, 0.1667, 0.3511], ["N", 0.3333, 0.5, 0.3511], ["N", 0.5, 0.8333, 0.3511], ["N", 0.5, 0.3333, 0.3511], ["N", 0.6667, 0.6667, 0.3511], ["N", 0.8333, 1.0, 0.3511], ["N", 0.6667, 0.1667, 0.3511], ["N", 0.8333, 0.5, 0.3511], ["N", 0.0, 0.8333, 0.3511], ["N", 1.0, 0.3333, 0.3511], ["H", 0.3333, 1.0, 0.3301], ["H", 0.1667, 0.1667, 0.3301], ["H", 0.3333, 0.5, 0.3301], ["H", 0.5, 0.8333, 0.3301], ["H", 0.6667, 0.6667, 0.3301], ["H", 0.6667, 0.1667, 0.3301], ["H", 0.8333, 0.5, 0.3301], ["H", 0.0, 0.8333, 0.3301], ["H", 1.0, 0.3333, 0.3301], ["Ga", 0.9975, 0.4986, 0.0033], ["Ga", 0.1664, 0.8322, 0.0012], ["Ga", 0.9943, 0.005, 0.0012], ["Ga", 0.1676, 0.3316, 0.0005], ["Ga", 0.3343, 0.6694, 0.0016], ["Ga", 0.3258, 0.1573, 0.9999], ["Ga", 0.497, 0.4996, 0.0013], ["Ga", 0.6628, 0.8331, 0.0025], ["Ga", 0.4996, 0.999, 0.003], ["Ga", 0.6624, 0.3316, 0.0047], ["Ga", 0.8293, 0.6602, 0.998], ["Ga", 0.8325, 0.1687, 0.9968], ["N", 0.1651, 0.6654, 0.0135], ["N", 0.3323, 0.9979, 0.0144], ["N", 0.1658, 0.1652, 0.0138], ["N", 0.332, 0.5011, 0.0134], ["N", 0.4977, 0.8322, 0.0158], ["N", 0.491, 0.3286, 0.0127], ["N", 0.6675, 0.6659, 0.0125], ["N", 0.8268, 0.0023, 0.0137], ["N", 0.668, 0.1656, 0.0138], ["N", 0.831, 0.5021, 0.0151], ["N", 0.9945, 0.8327, 0.0108], ["N", 0.9993, 0.3296, 0.0124], ["Ga", 0.1672, 0.6669, 0.054], ["Ga", 0.3335, 0.0002, 0.0542], ["Ga", 0.167, 0.1666, 0.0539], ["Ga", 0.3331, 0.5003, 0.0538], ["Ga", 0.4998, 0.8331, 0.0549], ["Ga", 0.4977, 0.3322, 0.0538], ["Ga", 0.6677, 0.6667, 0.0535], ["Ga", 0.8323, 0.0012, 0.0538], ["Ga", 0.668, 0.1657, 0.054], ["Ga", 0.8334, 0.5015, 0.0546], ["Ga", 0.9986, 0.8329, 0.0529], ["Ga", 0.9994, 0.3313, 0.0533], ["N", 0.0, 0.5, 0.0667], ["N", 0.1667, 0.8333, 0.0667], ["N", 0.0, 0.0, 0.0667], ["N", 0.1667, 0.3333, 0.0667], ["N", 0.3333, 0.6667, 0.0667], ["N", 0.3333, 0.1667, 0.0667], ["N", 0.5, 0.5, 0.0667], ["N", 0.6667, 0.8333, 0.0667], ["N", 0.5, 0.0, 0.0667], ["N", 0.6667, 0.3333, 0.0667], ["N", 0.8333, 0.6667, 0.0667], ["N", 0.8333, 0.1667, 0.0667], ["Ga", 0.0, 0.5, 0.1071], ["Ga", 0.1667, 0.8333, 0.1071], ["Ga", 0.0, 0.0, 0.1071], ["Ga", 0.1667, 0.3333, 0.1071], ["Ga", 0.3333, 0.6667, 0.1071], ["Ga", 0.3333, 0.1667, 0.1071], ["Ga", 0.5, 0.5, 0.1071], ["Ga", 0.6667, 0.8333, 0.1071], ["Ga", 0.5, 0.0, 0.1071], ["Ga", 0.6667, 0.3333, 0.1071], ["Ga", 0.8333, 0.6667, 0.1071], ["Ga", 0.8333, 0.1667, 0.1071], ["N", 0.1667, 0.6667, 0.1203], ["N", 0.3333, 1.0, 0.1203], ["N", 0.1667, 0.1667, 0.1203], ["N", 0.3333, 0.5, 0.1203], ["N", 0.5, 0.8333, 0.1203], ["N", 0.5, 0.3333, 0.1203], ["N", 0.6667, 0.6667, 0.1203], ["N", 0.8333, 1.0, 0.1203], ["N", 0.6667, 0.1667, 0.1203], ["N", 0.8333, 0.5, 0.1203], ["N", 0.0, 0.8333, 0.1203], ["N", 1.0, 0.3333, 0.1203], ["Ga", 0.1667, 0.6667, 0.1606], ["Ga", 0.3333, 1.0, 0.1606], ["Ga", 0.1667, 0.1667, 0.1606], ["Ga", 0.3333, 0.5, 0.1606], ["Ga", 0.5, 0.8333, 0.1606], ["Ga", 0.5, 0.3333, 0.1606], ["Ga", 0.6667, 0.6667, 0.1606], ["Ga", 0.8333, 1.0, 0.1606], ["Ga", 0.6667, 0.1667, 0.1606], ["Ga", 0.8333, 0.5, 0.1606], ["Ga", 0.0, 0.8333, 0.1606], ["Ga", 1.0, 0.3333, 0.1606], ["N", 0.0, 0.5, 0.1738], ["N", 0.1667, 0.8333, 0.1738], ["N", 0.0, 0.0, 0.1738], ["N", 0.1667, 0.3333, 0.1738], ["N", 0.3333, 0.6667, 0.1738], ["N", 0.3333, 0.1667, 0.1738], ["N", 0.5, 0.5, 0.1738], ["N", 0.6667, 0.8333, 0.1738], ["N", 0.5, 0.0, 0.1738], ["N", 0.6667, 0.3333, 0.1738], ["N", 0.8333, 0.6667, 0.1738], ["N", 0.8333, 0.1667, 0.1738], ["Ga", 0.0, 0.5, 0.2142], ["Ga", 0.1667, 0.8333, 0.2142], ["Ga", 0.0, 0.0, 0.2142], ["Ga", 0.1667, 0.3333, 0.2142], ["Ga", 0.3333, 0.6667, 0.2142], ["Ga", 0.3333, 0.1667, 0.2142], ["Ga", 0.5, 0.5, 0.2142], ["Ga", 0.6667, 0.8333, 0.2142], ["Ga", 0.5, 0.0, 0.2142], ["Ga", 0.6667, 0.3333, 0.2142], ["Ga", 0.8333, 0.6667, 0.2142], ["Ga", 0.8333, 0.1667, 0.2142], ["N", 0.1667, 0.6667, 0.2274], ["N", 0.3333, 1.0, 0.2274], ["N", 0.1667, 0.1667, 0.2274], ["N", 0.3333, 0.5, 0.2274], ["N", 0.5, 0.8333, 0.2274], ["N", 0.5, 0.3333, 0.2274], ["N", 0.6667, 0.6667, 0.2274], ["N", 0.8333, 1.0, 0.2274], ["N", 0.6667, 0.1667, 0.2274], ["N", 0.8333, 0.5, 0.2274], ["N", 0.0, 0.8333, 0.2274], ["N", 1.0, 0.3333, 0.2274], ["H", 0.3333, 1.0, 0.2484], ["H", 0.1667, 0.1667, 0.2484], ["H", 0.3333, 0.5, 0.2484], ["H", 0.5, 0.8333, 0.2484], ["H", 0.6667, 0.6667, 0.2484], ["H", 0.6667, 0.1667, 0.2484], ["H", 0.8333, 0.5, 0.2484], ["H", 0.0, 0.8333, 0.2484], ["H", 1.0, 0.3333, 0.2484], ["O", 0.3734, 0.7131, 0.9641], ["P", 0.454, 0.7271, 0.9015], ["O", 0.2565, 0.1642, 0.8068], ["O", 0.3112, 0.7051, 0.6146], ["O", 0.3772, 0.1832, 0.6132], ["O", 0.6827, 0.757, 0.7664], ["O", 0.7197, 0.9563, 0.7358], ["O", 0.8123, 0.6305, 0.9582], ["O", 0.573, 0.6677, 0.8363], ["O", 0.8665, 0.21, 0.751], ["O", 0.2538, 0.872, 0.7516], ["O", 0.4645, 0.0961, 0.7349], ["P", 0.9877, 0.0402, 0.9385], ["P", 0.5002, 0.5041, 0.9327], ["O", 0.8121, 0.436, 0.9262], ["O", 0.8252, 0.2316, 0.9582], ["O", 0.8662, 0.982, 0.9209], ["O", 0.6826, 0.3439, 0.9672], ["La", 0.6577, 0.5865, 0.7994], ["P", 0.9963, 0.8255, 0.6272], ["O", 0.1663, 0.1319, 0.6639], ["P", 0.3177, 0.7085, 0.6462], ["O", 0.9639, 0.0732, 0.8284], ["P", 0.2874, 0.4611, 0.7766], ["O", 0.5755, 0.768, 0.882], ["O", 0.9584, 0.4874, 0.9662], ["P", 0.88, 0.9235, 0.8381], ["P", 0.3564, 0.0218, 0.7565], ["La", 0.5623, 0.2141, 0.695], ["O", 0.486, 0.7999, 0.7562], ["O", 0.1076, 0.987, 0.7066], ["O", 0.418, 0.5444, 0.7923], ["P", 0.2289, 0.0945, 0.6892], ["O", 0.4348, 0.0531, 0.785], ["O", 0.9024, 0.1854, 0.6138], ["O", 0.7365, 0.9199, 0.8471], ["O", 0.7001, 0.8057, 0.6828], ["O", 0.2902, 0.1035, 0.9625], ["O", 0.4686, 0.167, 0.8291], ["P", 0.4068, 0.6863, 0.7335], ["O", 0.6891, 0.9716, 0.787], ["O", 0.5502, 0.5376, 0.6814], ["O", 0.8917, 0.6755, 0.9077], ["O", 0.6885, 0.4171, 0.7188], ["La", 0.9095, 0.0154, 0.6672], ["O", 0.1266, 0.1686, 0.9257], ["O", 0.6459, 0.3359, 0.6137], ["O", 0.9765, 0.9508, 0.6163], ["O", 0.5447, 0.3224, 0.7877], ["O", 0.5118, 0.8553, 0.923], ["P", 0.2046, 0.9655, 0.9463], ["La", 0.106, 0.8504, 0.8758], ["O", 0.2194, 0.3476, 0.964], ["P", 0.8208, 0.3671, 0.9547], ["O", 0.6338, 0.5128, 0.9198], ["O", 0.7461, 0.6678, 0.7163], ["P", 0.8152, 0.12, 0.7256], ["P", 0.6325, 0.6688, 0.6974], ["O", 0.9289, 0.1158, 0.709], ["O", 0.1869, 0.8408, 0.9634], ["O", 0.9902, 0.8291, 0.6581], ["O", 0.3267, 0.5867, 0.6576], ["P", 0.7921, 0.5601, 0.7299], ["O", 0.6376, 0.8433, 0.9647], ["P", 0.6554, 0.8749, 0.7635], ["O", 0.0345, 0.6353, 0.8513], ["P", 0.2079, 0.3303, 0.9326], ["O", 0.1357, 0.8474, 0.6154], ["P", 0.5068, 0.8468, 0.955], ["La", 0.1499, 0.7913, 0.7026], ["O", 0.2641, 0.097, 0.7586], ["P", 0.9248, 0.5102, 0.8367], ["P", 0.7991, 0.5777, 0.9287], ["O", 0.0028, 0.4468, 0.617], ["O", 0.467, 0.843, 0.6534], ["O", 0.6827, 0.2048, 0.8041], ["O", 0.0302, 0.3025, 0.6571], ["O", 0.4762, 0.6191, 0.9213], ["O", 0.2934, 0.3258, 0.7657], ["O", 0.1637, 0.4133, 0.9171], ["O", 0.3293, 0.2387, 0.7021], ["O", 0.4999, 0.3075, 0.6551], ["O", 0.2078, 0.7283, 0.6599], ["P", 0.5064, 0.3163, 0.6242], ["O", 0.9489, 0.3926, 0.8318], ["O", 0.5084, 0.9791, 0.9649], ["P", 0.5957, 0.9396, 0.6341], ["O", 0.3696, 0.3636, 0.9246], ["O", 0.9387, 0.6152, 0.7187], ["O", 0.3021, 0.5436, 0.7479], ["O", 0.3783, 0.321, 0.8481], ["O", 0.3264, 0.7214, 0.7142], ["O", 0.7194, 0.1465, 0.7077], ["O", 0.5181, 0.6601, 0.7198], ["P", 0.5792, 0.7966, 0.8474], ["O", 0.5185, 0.5188, 0.9633], ["O", 0.0448, 0.9351, 0.9455], ["O", 0.5429, 0.0148, 0.6151], ["O", 0.9411, 0.8983, 0.8646], ["O", 0.0569, 0.116, 0.7751], ["O", 0.7928, 0.5044, 0.8292], ["O", 0.4787, 0.8429, 0.8421], ["O", 0.3177, 0.0263, 0.6817], ["O", 0.7875, 0.5744, 0.7605], ["O", 0.1649, 0.346, 0.6148], ["La", 0.3184, 0.3817, 0.6637], ["O", 0.2475, 0.9642, 0.9173], ["P", 0.5477, 0.2002, 0.8001], ["P", 0.3358, 0.1838, 0.8363], ["P", 0.0215, 0.3233, 0.6267], ["O", 0.8728, 0.6878, 0.6156], ["O", 0.8492, 0.8094, 0.8175], ["O", 0.3121, 0.6824, 0.8933], ["O", 0.487, 0.4441, 0.616], ["La", 0.9023, 0.1988, 0.7978], ["O", 0.1465, 0.4135, 0.7883], ["P", 0.208, 0.1716, 0.777], ["O", 0.7078, 0.0367, 0.6533], ["O", 0.639, 0.8472, 0.6173], ["O", 0.9741, 0.0856, 0.9682], ["O", 0.242, 0.0506, 0.852]]}, "structure_after_r2scan": {"lattice_angstrom": [[9.567, 5.524, 0.0], [-9.567, 5.524, 0.0], [0.0, 0.0, 48.504]], "sites_fractional": [["Ga", 0.0037, 0.4964, 0.579], ["Ga", 0.1667, 0.8326, 0.5785], ["Ga", 0.9985, 0.9956, 0.5791], ["Ga", 0.1705, 0.3343, 0.5766], ["Ga", 0.3336, 0.6715, 0.5785], ["Ga", 0.3374, 0.1647, 0.5766], ["Ga", 0.5006, 0.4961, 0.5781], ["Ga", 0.6653, 0.8325, 0.579], ["Ga", 0.5086, 0.0007, 0.5785], ["Ga", 0.6684, 0.3341, 0.5766], ["Ga", 0.8392, 0.668, 0.5781], ["Ga", 0.8408, 0.171, 0.5784], ["N", 0.1646, 0.6655, 0.5652], ["N", 0.3383, 0.9968, 0.5658], ["N", 0.1674, 0.1635, 0.5659], ["N", 0.3381, 0.5052, 0.5658], ["N", 0.5015, 0.8328, 0.5644], ["N", 0.5016, 0.3334, 0.563], ["N", 0.6684, 0.6658, 0.5667], ["N", 0.8335, 0.9993, 0.5661], ["N", 0.6734, 0.1701, 0.5649], ["N", 0.838, 0.5003, 0.5657], ["N", 0.0021, 0.8346, 0.5637], ["N", 0.0049, 0.3345, 0.5633], ["Ga", 0.1658, 0.6663, 0.5252], ["Ga", 0.3341, 0.9988, 0.5253], ["Ga", 0.1661, 0.1656, 0.5252], ["Ga", 0.3344, 0.5015, 0.5252], ["Ga", 0.5001, 0.8333, 0.5249], ["Ga", 0.5004, 0.3337, 0.524], ["Ga", 0.667, 0.6668, 0.5256], ["Ga", 0.8334, 1.0, 0.5256], ["Ga", 0.6678, 0.1671, 0.5249], ["Ga", 0.8347, 0.5004, 0.5253], ["Ga", 0.0004, 0.8338, 0.5246], ["Ga", 0.0002, 0.3337, 0.5243], ["N", 0.0, 0.5, 0.5117], ["N", 0.1667, 0.8333, 0.5117], ["N", 0.0, 0.0, 0.5117], ["N", 0.1667, 0.3333, 0.5117], ["N", 0.3333, 0.6667, 0.5117], ["N", 0.3333, 0.1667, 0.5117], ["N", 0.5, 0.5, 0.5117], ["N", 0.6667, 0.8333, 0.5117], ["N", 0.5, 0.0, 0.5117], ["N", 0.6667, 0.3333, 0.5117], ["N", 0.8333, 0.6667, 0.5117], ["N", 0.8333, 0.1667, 0.5117], ["Ga", 0.0, 0.5, 0.4714], ["Ga", 0.1667, 0.8333, 0.4714], ["Ga", 0.0, 0.0, 0.4714], ["Ga", 0.1667, 0.3333, 0.4714], ["Ga", 0.3333, 0.6667, 0.4714], ["Ga", 0.3333, 0.1667, 0.4714], ["Ga", 0.5, 0.5, 0.4714], ["Ga", 0.6667, 0.8333, 0.4714], ["Ga", 0.5, 0.0, 0.4714], ["Ga", 0.6667, 0.3333, 0.4714], ["Ga", 0.8333, 0.6667, 0.4714], ["Ga", 0.8333, 0.1667, 0.4714], ["N", 0.1667, 0.6667, 0.4582], ["N", 0.3333, 1.0, 0.4582], ["N", 0.1667, 0.1667, 0.4582], ["N", 0.3333, 0.5, 0.4582], ["N", 0.5, 0.8333, 0.4582], ["N", 0.5, 0.3333, 0.4582], ["N", 0.6667, 0.6667, 0.4582], ["N", 0.8333, 1.0, 0.4582], ["N", 0.6667, 0.1667, 0.4582], ["N", 0.8333, 0.5, 0.4582], ["N", 0.0, 0.8333, 0.4582], ["N", 1.0, 0.3333, 0.4582], ["Ga", 0.1667, 0.6667, 0.4178], ["Ga", 0.3333, 1.0, 0.4178], ["Ga", 0.1667, 0.1667, 0.4178], ["Ga", 0.3333, 0.5, 0.4178], ["Ga", 0.5, 0.8333, 0.4178], ["Ga", 0.5, 0.3333, 0.4178], ["Ga", 0.6667, 0.6667, 0.4178], ["Ga", 0.8333, 1.0, 0.4178], ["Ga", 0.6667, 0.1667, 0.4178], ["Ga", 0.8333, 0.5, 0.4178], ["Ga", 0.0, 0.8333, 0.4178], ["Ga", 1.0, 0.3333, 0.4178], ["N", 0.0, 0.5, 0.4046], ["N", 0.1667, 0.8333, 0.4046], ["N", 0.0, 0.0, 0.4046], ["N", 0.1667, 0.3333, 0.4046], ["N", 0.3333, 0.6667, 0.4046], ["N", 0.3333, 0.1667, 0.4046], ["N", 0.5, 0.5, 0.4046], ["N", 0.6667, 0.8333, 0.4046], ["N", 0.5, 0.0, 0.4046], ["N", 0.6667, 0.3333, 0.4046], ["N", 0.8333, 0.6667, 0.4046], ["N", 0.8333, 0.1667, 0.4046], ["Ga", 0.0, 0.5, 0.3643], ["Ga", 0.1667, 0.8333, 0.3643], ["Ga", 0.0, 0.0, 0.3643], ["Ga", 0.1667, 0.3333, 0.3643], ["Ga", 0.3333, 0.6667, 0.3643], ["Ga", 0.3333, 0.1667, 0.3643], ["Ga", 0.5, 0.5, 0.3643], ["Ga", 0.6667, 0.8333, 0.3643], ["Ga", 0.5, 0.0, 0.3643], ["Ga", 0.6667, 0.3333, 0.3643], ["Ga", 0.8333, 0.6667, 0.3643], ["Ga", 0.8333, 0.1667, 0.3643], ["N", 0.1667, 0.6667, 0.3511], ["N", 0.3333, 1.0, 0.3511], ["N", 0.1667, 0.1667, 0.3511], ["N", 0.3333, 0.5, 0.3511], ["N", 0.5, 0.8333, 0.3511], ["N", 0.5, 0.3333, 0.3511], ["N", 0.6667, 0.6667, 0.3511], ["N", 0.8333, 1.0, 0.3511], ["N", 0.6667, 0.1667, 0.3511], ["N", 0.8333, 0.5, 0.3511], ["N", 0.0, 0.8333, 0.3511], ["N", 1.0, 0.3333, 0.3511], ["H", 0.3333, 1.0, 0.3301], ["H", 0.1667, 0.1667, 0.3301], ["H", 0.3333, 0.5, 0.3301], ["H", 0.5, 0.8333, 0.3301], ["H", 0.6667, 0.6667, 0.3301], ["H", 0.6667, 0.1667, 0.3301], ["H", 0.8333, 0.5, 0.3301], ["H", 0.0, 0.8333, 0.3301], ["H", 1.0, 0.3333, 0.3301], ["Ga", 0.9972, 0.4996, 0.003], ["Ga", 0.1661, 0.8332, 0.001], ["Ga", 0.9974, 0.0042, 0.0001], ["Ga", 0.1678, 0.3312, 0.0011], ["Ga", 0.334, 0.6692, 0.0016], ["Ga", 0.3286, 0.1605, 0.9994], ["Ga", 0.4958, 0.5, 0.0003], ["Ga", 0.6616, 0.833, 0.0015], ["Ga", 0.4998, 0.0004, 0.0025], ["Ga", 0.6636, 0.332, 0.0036], ["Ga", 0.8291, 0.6607, 0.9977], ["Ga", 0.8391, 0.1696, 0.9941], ["N", 0.1654, 0.6668, 0.0133], ["N", 0.3326, 0.9992, 0.0143], ["N", 0.1661, 0.1632, 0.0138], ["N", 0.3328, 0.5024, 0.0139], ["N", 0.4978, 0.8331, 0.0157], ["N", 0.4929, 0.3307, 0.0124], ["N", 0.6663, 0.6659, 0.0122], ["N", 0.8281, 0.9991, 0.013], ["N", 0.671, 0.1662, 0.0128], ["N", 0.8306, 0.5025, 0.0151], ["N", 0.9943, 0.8311, 0.0116], ["N", 0.0001, 0.3313, 0.0124], ["Ga", 0.1671, 0.6672, 0.0539], ["Ga", 0.3334, 0.0002, 0.054], ["Ga", 0.1667, 0.1657, 0.0537], ["Ga", 0.3335, 0.5006, 0.0538], ["Ga", 0.5, 0.8333, 0.0547], ["Ga", 0.4979, 0.3327, 0.0534], ["Ga", 0.6676, 0.667, 0.053], ["Ga", 0.8325, 0.0007, 0.053], ["Ga", 0.6686, 0.1659, 0.0532], ["Ga", 0.8332, 0.5017, 0.0544], ["Ga", 0.9982, 0.8326, 0.0528], ["Ga", 0.999, 0.3313, 0.053], ["N", 0.0, 0.5, 0.0667], ["N", 0.1667, 0.8333, 0.0667], ["N", 0.0, 0.0, 0.0667], ["N", 0.1667, 0.3333, 0.0667], ["N", 0.3333, 0.6667, 0.0667], ["N", 0.3333, 0.1667, 0.0667], ["N", 0.5, 0.5, 0.0667], ["N", 0.6667, 0.8333, 0.0667], ["N", 0.5, 0.0, 0.0667], ["N", 0.6667, 0.3333, 0.0667], ["N", 0.8333, 0.6667, 0.0667], ["N", 0.8333, 0.1667, 0.0667], ["Ga", 0.0, 0.5, 0.1071], ["Ga", 0.1667, 0.8333, 0.1071], ["Ga", 0.0, 0.0, 0.1071], ["Ga", 0.1667, 0.3333, 0.1071], ["Ga", 0.3333, 0.6667, 0.1071], ["Ga", 0.3333, 0.1667, 0.1071], ["Ga", 0.5, 0.5, 0.1071], ["Ga", 0.6667, 0.8333, 0.1071], ["Ga", 0.5, 0.0, 0.1071], ["Ga", 0.6667, 0.3333, 0.1071], ["Ga", 0.8333, 0.6667, 0.1071], ["Ga", 0.8333, 0.1667, 0.1071], ["N", 0.1667, 0.6667, 0.1203], ["N", 0.3333, 1.0, 0.1203], ["N", 0.1667, 0.1667, 0.1203], ["N", 0.3333, 0.5, 0.1203], ["N", 0.5, 0.8333, 0.1203], ["N", 0.5, 0.3333, 0.1203], ["N", 0.6667, 0.6667, 0.1203], ["N", 0.8333, 1.0, 0.1203], ["N", 0.6667, 0.1667, 0.1203], ["N", 0.8333, 0.5, 0.1203], ["N", 0.0, 0.8333, 0.1203], ["N", 1.0, 0.3333, 0.1203], ["Ga", 0.1667, 0.6667, 0.1606], ["Ga", 0.3333, 1.0, 0.1606], ["Ga", 0.1667, 0.1667, 0.1606], ["Ga", 0.3333, 0.5, 0.1606], ["Ga", 0.5, 0.8333, 0.1606], ["Ga", 0.5, 0.3333, 0.1606], ["Ga", 0.6667, 0.6667, 0.1606], ["Ga", 0.8333, 1.0, 0.1606], ["Ga", 0.6667, 0.1667, 0.1606], ["Ga", 0.8333, 0.5, 0.1606], ["Ga", 0.0, 0.8333, 0.1606], ["Ga", 1.0, 0.3333, 0.1606], ["N", 0.0, 0.5, 0.1738], ["N", 0.1667, 0.8333, 0.1738], ["N", 0.0, 0.0, 0.1738], ["N", 0.1667, 0.3333, 0.1738], ["N", 0.3333, 0.6667, 0.1738], ["N", 0.3333, 0.1667, 0.1738], ["N", 0.5, 0.5, 0.1738], ["N", 0.6667, 0.8333, 0.1738], ["N", 0.5, 0.0, 0.1738], ["N", 0.6667, 0.3333, 0.1738], ["N", 0.8333, 0.6667, 0.1738], ["N", 0.8333, 0.1667, 0.1738], ["Ga", 0.0, 0.5, 0.2142], ["Ga", 0.1667, 0.8333, 0.2142], ["Ga", 0.0, 0.0, 0.2142], ["Ga", 0.1667, 0.3333, 0.2142], ["Ga", 0.3333, 0.6667, 0.2142], ["Ga", 0.3333, 0.1667, 0.2142], ["Ga", 0.5, 0.5, 0.2142], ["Ga", 0.6667, 0.8333, 0.2142], ["Ga", 0.5, 0.0, 0.2142], ["Ga", 0.6667, 0.3333, 0.2142], ["Ga", 0.8333, 0.6667, 0.2142], ["Ga", 0.8333, 0.1667, 0.2142], ["N", 0.1667, 0.6667, 0.2274], ["N", 0.3333, 1.0, 0.2274], ["N", 0.1667, 0.1667, 0.2274], ["N", 0.3333, 0.5, 0.2274], ["N", 0.5, 0.8333, 0.2274], ["N", 0.5, 0.3333, 0.2274], ["N", 0.6667, 0.6667, 0.2274], ["N", 0.8333, 1.0, 0.2274], ["N", 0.6667, 0.1667, 0.2274], ["N", 0.8333, 0.5, 0.2274], ["N", 0.0, 0.8333, 0.2274], ["N", 1.0, 0.3333, 0.2274], ["H", 0.3333, 1.0, 0.2484], ["H", 0.1667, 0.1667, 0.2484], ["H", 0.3333, 0.5, 0.2484], ["H", 0.5, 0.8333, 0.2484], ["H", 0.6667, 0.6667, 0.2484], ["H", 0.6667, 0.1667, 0.2484], ["H", 0.8333, 0.5, 0.2484], ["H", 0.0, 0.8333, 0.2484], ["H", 1.0, 0.3333, 0.2484], ["O", 0.3686, 0.7082, 0.9641], ["P", 0.4623, 0.7331, 0.9002], ["O", 0.2654, 0.2231, 0.8101], ["O", 0.3204, 0.7323, 0.6133], ["O", 0.3803, 0.1831, 0.6134], ["O", 0.719, 0.8114, 0.7721], ["O", 0.7287, 0.9804, 0.7358], ["O", 0.814, 0.6391, 0.9579], ["O", 0.5941, 0.6793, 0.8412], ["O", 0.8632, 0.2406, 0.7486], ["O", 0.3013, 0.9204, 0.7512], ["O", 0.4739, 0.1757, 0.7418], ["P", 0.9858, 0.0701, 0.9425], ["P", 0.5063, 0.5192, 0.932], ["O", 0.8205, 0.45, 0.9256], ["O", 0.8171, 0.2377, 0.9559], ["O", 0.8659, 0.9802, 0.9259], ["O", 0.684, 0.3564, 0.9664], ["La", 0.6826, 0.6211, 0.8015], ["P", 0.9969, 0.8255, 0.6274], ["O", 0.1718, 0.1369, 0.664], ["P", 0.3328, 0.7236, 0.645], ["O", 0.9533, 0.1183, 0.829], ["P", 0.3029, 0.4848, 0.7784], ["O", 0.5802, 0.8181, 0.8803], ["O", 0.9586, 0.4924, 0.9663], ["P", 0.8782, 0.9756, 0.8416], ["P", 0.3706, 0.0679, 0.7608], ["La", 0.5718, 0.2756, 0.701], ["O", 0.5035, 0.8194, 0.7586], ["O", 0.1076, 0.9963, 0.7068], ["O", 0.4403, 0.5649, 0.7921], ["P", 0.2323, 0.1082, 0.6907], ["O", 0.4417, 0.0934, 0.7901], ["O", 0.9054, 0.2014, 0.6144], ["O", 0.7187, 0.9412, 0.8408], ["O", 0.6908, 0.7827, 0.6845], ["O", 0.3119, 0.1136, 0.9616], ["O", 0.4663, 0.2127, 0.8338], ["P", 0.4309, 0.7043, 0.7362], ["O", 0.6945, 0.0212, 0.7856], ["O", 0.5588, 0.5166, 0.6915], ["O", 0.8712, 0.6834, 0.9067], ["O", 0.7496, 0.4508, 0.725], ["La", 0.9138, 0.994, 0.6738], ["O", 0.1188, 0.1891, 0.9267], ["O", 0.645, 0.3419, 0.6142], ["O", 0.9768, 0.9508, 0.6168], ["O", 0.5593, 0.3638, 0.7919], ["O", 0.4931, 0.8526, 0.9229], ["P", 0.196, 0.979, 0.948], ["La", 0.0482, 0.8716, 0.8722], ["O", 0.2459, 0.3382, 0.9672], ["P", 0.8214, 0.3766, 0.9539], ["O", 0.6265, 0.496, 0.9217], ["O", 0.7736, 0.6865, 0.7204], ["P", 0.8065, 0.1439, 0.7242], ["P", 0.6429, 0.6609, 0.7033], ["O", 0.9193, 0.1453, 0.7062], ["O", 0.1755, 0.848, 0.9631], ["O", 0.993, 0.8252, 0.6582], ["O", 0.3486, 0.5997, 0.652], ["P", 0.8384, 0.5976, 0.7356], ["O", 0.6326, 0.8512, 0.9641], ["P", 0.6728, 0.9133, 0.7651], ["O", 0.0485, 0.6638, 0.8567], ["P", 0.212, 0.3483, 0.9368], ["O", 0.1362, 0.8482, 0.6153], ["P", 0.497, 0.8457, 0.9547], ["La", 0.1939, 0.8183, 0.7051], ["O", 0.2432, 0.0975, 0.7656], ["P", 0.9416, 0.5442, 0.8404], ["P", 0.7945, 0.5823, 0.9284], ["O", 0.0176, 0.4628, 0.6163], ["O", 0.4809, 0.8577, 0.6524], ["O", 0.684, 0.24, 0.8114], ["O", 0.0472, 0.3281, 0.6573], ["O", 0.5295, 0.6526, 0.9179], ["O", 0.2955, 0.3446, 0.7656], ["O", 0.1522, 0.4349, 0.9302], ["O", 0.319, 0.2544, 0.7038], ["O", 0.4955, 0.3158, 0.6556], ["O", 0.2247, 0.7366, 0.6609], ["P", 0.5041, 0.3198, 0.6248], ["O", 0.9664, 0.4305, 0.8326], ["O", 0.4928, 0.9749, 0.9646], ["P", 0.6151, 0.9368, 0.6337], ["O", 0.3642, 0.3922, 0.9227], ["O", 0.9865, 0.6654, 0.7248], ["O", 0.3116, 0.5682, 0.7499], ["O", 0.3283, 0.3012, 0.8598], ["O", 0.3679, 0.7429, 0.7134], ["O", 0.6959, 0.1556, 0.7079], ["O", 0.5428, 0.6659, 0.7272], ["P", 0.5737, 0.8023, 0.8453], ["O", 0.5171, 0.5369, 0.9626], ["O", 0.0517, 0.9816, 0.9582], ["O", 0.5833, 0.0266, 0.6137], ["O", 0.9234, 0.9795, 0.8717], ["O", 0.0543, 0.1472, 0.7776], ["O", 0.8122, 0.5456, 0.8335], ["O", 0.4559, 0.8137, 0.8354], ["O", 0.3334, 0.0521, 0.6857], ["O", 0.829, 0.6145, 0.7661], ["O", 0.1683, 0.3485, 0.6143], ["La", 0.3096, 0.3884, 0.6652], ["O", 0.1936, 0.9709, 0.9178], ["P", 0.5521, 0.2393, 0.8057], ["P", 0.3157, 0.1961, 0.84], ["P", 0.0297, 0.3359, 0.627], ["O", 0.8737, 0.6883, 0.6154], ["O", 0.8909, 0.8564, 0.8284], ["O", 0.3176, 0.6451, 0.893], ["O", 0.4827, 0.4447, 0.6155], ["La", 0.9053, 0.2444, 0.7963], ["O", 0.1662, 0.4438, 0.7912], ["P", 0.2043, 0.1983, 0.7803], ["O", 0.7343, 0.0212, 0.6522], ["O", 0.6332, 0.8276, 0.6166], ["O", 0.9698, 0.1327, 0.9701], ["O", 0.2213, 0.0421, 0.8462]]}, "definitions": "The barrier for holes is the channel's valence edge less the insulator's, and that for electrons is the insulator's conduction edge less the channel's. By our own rule, the glass's valence edge passes over one filled level for every 20 anions, which in oxides usually puts it 0.2 to 0.7 eV under the highest, and with nitrogen can put it further. Its conduction edge passes over up to as many empty levels that are spread over fewer than ten atoms.", "run_times": ["r²SCAN and HSE06 on the channel's crystal (4 atoms): 11 s on 16 vCPUs (Intel Xeon).", "melt, quench and vibrations of the glass with PET-MAD, 6 runs (99 atoms): 812 to 2,364 s each on 4 vCPUs (AMD EPYC, Intel Xeon).", "r²SCAN relaxation of the glass in the DFT code, 6 runs (99 atoms): 220 to 445 s each on 16 vCPUs (AMD EPYC).", "levels of the glass in the DFT code, once with HSE06 and twice with dielectric-dependent PBE0, 6 runs (99 atoms): 234 to 857 s each on 16 vCPUs (AMD EPYC, Intel Xeon).", "melt and quench of the insulator on the channel with PET-MAD, 10 runs (289 atoms): 645 to 1,765 s each on 16 vCPUs (AMD EPYC, Intel Xeon).", "r²SCAN relaxation of the stack in the DFT code, 10 runs (379 atoms): 532 to 1,893 s each on 16 vCPUs (AMD EPYC, Intel Xeon)."]}